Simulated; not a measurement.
{"material": "amorphous SiO₂/largely crystalline HfO₂ with an oxide layer of 75% Ce and 25% Eu", "family": "dipole layers between amorphous silica and largely crystalline hafnia", "design": {"dopant": "Eu", "codopant": "Ce", "share": 75}, "added_cations_1e14_per_cm2": {"Ce": 5.44, "Eu": 1.81}, "method": "Learned potentials made this structure. NEP89 quenched the two films, and PET-MAD relaxed them, and then, with every mass set to 25 u, melted the middle of the stack at 5000 K, held it at 3200 K for 4.5 ps, cooled it to 1400 K in 9 ps and then to 100 K, and relaxed it. r²SCAN in VASP at 420 eV (PAW, Γ point, dipole correction) then relaxed it for up to 12 steps, towards 0.12 eV/Å. Atoms tagged 0 stayed where the potentials put them, and those tagged 2 moved as one body. A threshold shift is the vacuum step of a blank, which is the same stack with a layer of HfO₂, less this stack's. The learned potential is poor for open 4f shells, so it melted Y in place of Eu, and only the DFT relaxation tells the two apart. There Eu is trivalent, with its 4f electrons held in the core, so their levels are left out of the gap. Our DFT code has no PAW file of Eu, Gd or Yb with 4f in the core, so VASP calculated these cells. The undoped ones are our DFT code's.", "check_against_measurements": "This method missed its check: for six elements, differences between mean shifts were 0.32 V off, where 0.25 was allowed and predicting no change gives 0.44. That supports a large change's direction, and not its size. The other quantities are unchecked. No measured shift was compared for Ce. No measured shift was compared for Eu.", "limits": "There is no silicon channel, gate metal or fixed charge, and the layer was put at the interface by hand. The potentials have no explicit long-range electrostatics. PET-MAD's energies favour large dipoles more than r²SCAN's do, so it probably exaggerates differences between layers. The slab's free faces can set its gap. The melt's height is fixed by an assumed volume for each oxide, which the added thickness mostly repeats.", "note": "This is one small glass. Its step scatters from glass to glass by 0.6 to 1.2 V, depending on the layer, so only the mean of many is a prediction. A state's shares are of its weight inside VASP's PAW spheres, and another division would give other shares.", "zero_of_the_shifts": "The blank only adds HfO₂ to HfO₂, which should shift nothing, yet its vacuum step lies 0.26 ± 0.05 V from that of the stack with no layer, for an unknown cause. So the zero of these shifts is unsure by about that much, and those from the blank were mostly more negative than the measured ones.", "threshold_shift_of_all_cells_V": {"mean": -0.483, "standard_error": 0.062, "cells": 123, "mean_from_the_stack_with_no_layer": -0.203}, "r2SCAN": {"vacuum_step_hafnia_less_silica_eV": -0.522, "slab_gap_eV": 0.73, "highest_filled_state_shares": {"Si": 0.0, "O": 0.93, "Hf": 0.04, "Ce": 0.03, "Eu": 0.0}, "lowest_empty_state_shares": {"Si": 0.0, "O": 0.01, "Hf": 0.0, "Ce": 0.99, "Eu": 0.0}, "threshold_shift_V": -1.561, "largest_force_left_eV_per_angstrom": 0.791, "dopants": {"Ce": {"effective_coordination_number": 4.83, "oxygen_bond_angstrom": 2.229, "share_of_its_oxygens_on_Si": 0.5, "share_of_its_oxygens_on_Hf": 0.57}, "Eu": {"effective_coordination_number": 4.91, "oxygen_bond_angstrom": 2.269, "share_of_its_oxygens_on_Si": 0.55, "share_of_its_oxygens_on_Hf": 0.55}}, "Si_O_Si_bridges": 39, "oxygens_on_one_Si": 18, "O_O_bonds": 0}, "structure_from_the_learned_potentials": {"cell_angstrom": [10.5, 10.5, 30.0], "elements": "Si Si Si O O Si O Si O O O O O Si O Si O Si O O O Si O O Si O O O O O Si Si Si O Si Si O Si O O O O Si O Si O O O O O Si Si O O O Si Si O O O Si O O Si O O O O O O O O Hf O O O Hf O O O O O O O O O O O Hf Hf O O O O Hf O Hf Hf Hf Hf Hf O O O O Hf O Hf O Hf Hf O O O O Hf O O Hf O Hf Hf Hf O O Hf Hf O Hf Hf O O O O Hf O O O O O O O O O Ce O O O O O O Ce O Eu Ce Ce O Eu Ce Ce O O O O O O O", "tags": "10000010011110101010001000001111110011000001101000111111111011110110100012221221221222211111122111212121121212221121112221122111221221211122122111111111111111111111111", "positions_angstrom": [[3.376, 9.689, 15.031], [4.351, 6.326, 9.079], [2.448, 8.462, 8.23], [2.838, 4.144, 6.39], [7.627, 9.33, 5.532], [5.653, 1.527, 7.979], [5.318, 0.593, 9.262], [7.677, 0.293, 6.227], [6.146, 0.677, 6.66], [9.093, 2.309, 12.457], [8.43, 7.137, 12.661], [4.215, 6.19, 10.676], [4.931, 9.873, 15.424], [7.079, 5.138, 6.332], [5.155, 2.711, 14.586], [1.261, 4.443, 6.64], [9.896, 9.635, 15.721], [0.442, 7.311, 6.581], [4.088, 9.31, 10.956], [1.574, 8.473, 6.847], [0.241, 3.421, 5.839], [9.214, 2.897, 6.155], [9.294, 9.527, 13.05], [8.537, 1.519, 5.496], [8.112, 7.9, 6.162], [5.745, 7.101, 8.921], [7.882, 7.853, 7.783], [10.353, 6.924, 8.031], [7.079, 5.666, 14.129], [9.763, 8.175, 10.614], [0.225, 7.355, 9.607], [8.695, 9.733, 14.609], [8.775, 8.491, 11.848], [0.729, 5.996, 10.328], [7.291, 6.694, 8.772], [4.309, 4.074, 7.068], [3.218, 9.213, 13.484], [9.649, 3.324, 13.716], [3.362, 9.729, 8.578], [4.557, 2.524, 7.381], [8.149, 4.062, 5.771], [8.451, 0.153, 7.644], [8.473, 1.536, 8.513], [7.696, 8.543, 15.049], [3.954, 10.468, 9.858], [7.405, 5.312, 7.924], [1.441, 8.402, 9.48], [3.285, 7.091, 8.144], [7.002, 2.208, 8.583], [9.685, 7.836, 5.728], [4.513, 9.202, 12.517], [8.646, 6.054, 13.88], [7.742, 6.369, 10.266], [7.48, 9.281, 11.289], [5.98, 2.523, 11.952], [4.869, 3.029, 12.994], [2.385, 2.31, 11.3], [9.012, 1.301, 10.068], [6.241, 4.19, 16.738], [4.376, 4.826, 8.503], [9.958, 2.225, 11.061], [5.357, 7.858, 12.78], [2.178, 3.735, 10.551], [0.9, 4.47, 9.859], [0.984, 4.418, 8.26], [3.156, 1.252, 10.38], [3.419, 4.686, 15.397], [9.368, 2.627, 7.753], [0.711, 3.068, 13.77], [7.318, 6.586, 5.598], [1.026, 5.926, 6.002], [5.529, 4.662, 6.143], [8.28, 0.128, 18.872], [3.746, 6.441, 22.682], [6.233, 1.195, 24.441], [3.746, 9.941, 22.683], [7.072, 5.36, 18.2], [6.275, 6.442, 22.484], [1.028, 6.437, 22.505], [0.144, 2.9, 18.859], [6.232, 4.692, 24.438], [3.433, 1.187, 24.502], [5.798, 6.374, 19.41], [8.673, 8.189, 24.504], [0.987, 4.688, 24.461], [6.233, 8.198, 24.434], [9.002, 2.934, 22.689], [10.149, 8.249, 20.886], [5.039, 2.869, 19.956], [6.031, 8.412, 16.287], [3.122, 2.729, 19.482], [9.583, 6.469, 15.101], [0.77, 1.792, 16.492], [6.275, 9.948, 22.48], [2.284, 6.438, 24.084], [4.884, 6.853, 15.705], [0.342, 6.49, 20.042], [6.968, 7.431, 20.563], [10.12, 1.186, 22.984], [8.784, 3.207, 19.774], [7.526, 9.939, 24.069], [2.079, 7.799, 20.234], [1.029, 9.939, 22.503], [8.454, 6.544, 19.653], [8.908, 3.114, 15.146], [2.284, 2.937, 24.084], [4.819, 8.095, 20.862], [10.117, 4.686, 22.987], [7.172, 10.16, 17.175], [7.525, 6.439, 24.071], [2.284, 9.938, 24.085], [9.002, 9.937, 22.687], [8.901, 4.576, 18.027], [10.122, 9.841, 18.682], [6.277, 2.937, 22.481], [1.432, 3.102, 20.357], [5.468, 1.623, 18.252], [0.503, 6.885, 18.064], [7.525, 2.935, 24.07], [3.433, 8.188, 24.5], [4.864, 4.691, 22.965], [5.387, 5.015, 15.113], [3.659, 6.384, 20.149], [1.03, 2.932, 22.502], [3.748, 2.94, 22.685], [10.011, 3.34, 16.882], [0.992, 9.736, 20.35], [7.817, 0.608, 14.454], [4.863, 8.192, 22.963], [4.865, 1.191, 22.964], [9.301, 4.78, 13.115], [0.989, 8.19, 24.461], [8.671, 4.685, 24.502], [2.354, 10.248, 18.911], [10.118, 8.189, 22.986], [10.027, 4.525, 20.833], [4.935, 1.134, 20.871], [2.466, 8.677, 15.973], [0.989, 1.19, 24.461], [8.675, 1.185, 24.503], [3.454, 6.031, 18.2], [9.003, 6.438, 22.692], [3.432, 4.69, 24.499], [0.573, 1.171, 20.83], [6.083, 6.222, 11.772], [5.365, 0.043, 12.799], [8.311, 1.4, 20.36], [1.928, 5.153, 20.25], [4.564, 4.665, 20.884], [2.674, 0.622, 15.324], [4.854, 8.714, 17.946], [4.693, 9.972, 19.432], [7.311, 7.043, 17.154], [9.327, 7.651, 16.817], [1.222, 10.364, 16.984], [2.391, 6.251, 16.553], [3.295, 2.539, 12.664], [2.29, 2.832, 15.11], [7.207, 0.746, 12.189], [6.581, 1.662, 16.394], [8.389, 1.955, 17.766], [0.907, 1.622, 11.422], [10.09, 3.654, 10.356], [7.084, 9.251, 19.755], [1.053, 4.448, 16.376], [4.921, 4.666, 13.017], [6.873, 3.813, 19.594]]}, "structure_after_r2SCAN": {"cell_angstrom": [10.5, 10.5, 30.0], "elements": "Si Si Si O O Si O Si O O O O O Si O Si O Si O O O Si O O Si O O O O O Si Si Si O Si Si O Si O O O O Si O Si O O O O O Si Si O O O Si Si O O O Si O O Si O O O O O O O O Hf O O O Hf O O O O O O O O O O O Hf Hf O O O O Hf O Hf Hf Hf Hf Hf O O O O Hf O Hf O Hf Hf O O O O Hf O O Hf O Hf Hf Hf O O Hf Hf O Hf Hf O O O O Hf O O O O O O O O O Ce O O O O O O Ce O Eu Ce Ce O Eu Ce Ce O O O O O O O", "tags": "10000010011110101010001000001111110011000001101000111111111011110110100012221221221222211111122111212121121212221121112221122111221221211122122111111111111111111111111", "positions_angstrom": [[3.257, 9.757, 14.951], [4.351, 6.326, 9.079], [2.448, 8.462, 8.23], [2.838, 4.144, 6.39], [7.627, 9.33, 5.532], [5.653, 1.527, 7.979], [5.3, 0.625, 9.279], [7.677, 0.293, 6.227], [6.146, 0.677, 6.66], [9.0, 2.368, 12.422], [8.299, 7.23, 12.642], [4.189, 6.212, 10.675], [4.803, 9.977, 15.4], [7.079, 5.138, 6.332], [5.075, 2.693, 14.575], [1.261, 4.443, 6.64], [9.754, 9.66, 15.596], [0.442, 7.311, 6.581], [4.087, 9.336, 10.925], [1.574, 8.473, 6.847], [0.241, 3.421, 5.839], [9.214, 2.897, 6.155], [9.12, 9.634, 12.941], [8.537, 1.519, 5.496], [8.112, 7.9, 6.162], [5.745, 7.101, 8.921], [7.882, 7.853, 7.783], [10.353, 6.924, 8.031], [6.915, 5.756, 14.104], [9.722, 8.206, 10.589], [0.198, 7.366, 9.608], [8.541, 9.782, 14.516], [8.666, 8.536, 11.761], [0.658, 5.999, 10.342], [7.291, 6.694, 8.772], [4.309, 4.074, 7.068], [3.155, 9.299, 13.394], [9.533, 3.445, 13.646], [3.362, 9.729, 8.578], [4.557, 2.524, 7.381], [8.149, 4.062, 5.771], [8.451, 0.153, 7.644], [8.473, 1.536, 8.513], [7.506, 8.607, 14.89], [3.925, 10.5, 9.844], [7.405, 5.312, 7.924], [1.444, 8.382, 9.489], [3.285, 7.091, 8.144], [7.002, 2.208, 8.583], [9.685, 7.836, 5.728], [4.49, 9.228, 12.484], [8.485, 6.165, 13.891], [7.727, 6.37, 10.272], [7.395, 9.327, 11.137], [5.93, 2.569, 11.931], [4.813, 3.038, 12.993], [2.336, 2.314, 11.283], [8.997, 1.293, 10.069], [6.022, 4.194, 16.721], [4.376, 4.826, 8.503], [9.919, 2.236, 11.067], [5.311, 7.881, 12.765], [2.125, 3.755, 10.574], [0.859, 4.482, 9.854], [0.984, 4.418, 8.26], [3.085, 1.278, 10.316], [3.282, 4.753, 15.376], [9.368, 2.627, 7.753], [0.613, 3.29, 13.601], [7.318, 6.586, 5.598], [1.026, 5.926, 6.002], [5.529, 4.662, 6.143], [8.188, 0.169, 18.868], [3.249, 6.536, 22.47], [5.736, 1.29, 24.229], [3.249, 10.035, 22.471], [6.893, 5.392, 18.143], [5.778, 6.536, 22.272], [0.531, 6.532, 22.293], [0.064, 3.081, 18.816], [5.735, 4.787, 24.226], [2.937, 1.282, 24.29], [5.576, 6.371, 19.312], [8.176, 8.284, 24.292], [0.491, 4.782, 24.249], [5.736, 8.292, 24.222], [8.505, 3.029, 22.478], [9.868, 8.329, 20.696], [4.913, 2.97, 19.843], [5.867, 8.409, 16.133], [3.118, 2.981, 18.981], [9.428, 6.577, 15.106], [0.588, 1.86, 16.395], [5.778, 10.043, 22.268], [1.788, 6.533, 23.872], [4.649, 6.956, 15.526], [0.114, 6.532, 19.992], [6.67, 7.525, 20.432], [9.623, 1.281, 22.772], [8.708, 3.282, 19.713], [7.029, 10.034, 23.857], [1.875, 7.878, 20.192], [0.532, 10.034, 22.292], [8.15, 6.781, 19.346], [8.828, 3.178, 15.082], [1.787, 3.031, 23.872], [4.539, 8.18, 20.651], [9.62, 4.78, 22.775], [7.212, 10.108, 17.07], [7.029, 6.534, 23.859], [1.788, 10.033, 23.873], [8.505, 10.032, 22.476], [8.723, 4.611, 17.963], [9.965, 9.857, 18.53], [5.78, 3.032, 22.27], [1.533, 3.08, 20.143], [5.484, 1.535, 18.234], [0.34, 6.945, 17.99], [7.028, 3.03, 23.858], [2.936, 8.283, 24.289], [4.367, 4.785, 22.753], [5.228, 5.104, 15.116], [3.42, 6.441, 19.982], [0.533, 3.027, 22.29], [3.251, 3.034, 22.474], [9.875, 3.394, 16.844], [0.91, 9.665, 20.161], [7.7, 0.69, 14.402], [4.366, 8.287, 22.751], [4.368, 1.285, 22.752], [9.08, 4.882, 13.071], [0.492, 8.284, 24.25], [8.175, 4.78, 24.29], [2.276, 10.013, 18.568], [9.621, 8.283, 22.774], [9.618, 4.79, 20.682], [4.473, 1.254, 20.693], [2.314, 8.716, 15.816], [0.492, 1.285, 24.249], [8.178, 1.28, 24.291], [3.211, 6.235, 18.048], [8.506, 6.533, 22.48], [2.935, 4.785, 24.287], [1.39, 1.14, 20.36], [6.048, 6.21, 11.79], [5.35, 0.068, 12.772], [8.837, 1.364, 20.432], [1.708, 5.25, 20.153], [4.283, 4.716, 20.705], [2.52, 0.67, 15.23], [4.858, 8.722, 17.85], [4.484, 10.057, 19.268], [7.044, 6.922, 16.884], [9.069, 7.759, 16.917], [1.049, 10.378, 16.832], [2.108, 6.335, 16.395], [3.252, 2.518, 12.639], [2.152, 2.894, 15.026], [7.146, 0.779, 12.112], [6.487, 1.602, 16.318], [8.252, 1.973, 17.802], [0.86, 1.626, 11.455], [10.051, 3.648, 10.329], [6.894, 9.401, 19.726], [0.85, 4.515, 16.237], [4.816, 4.676, 13.044], [6.77, 3.796, 19.55]]}, "run_times": ["melt and quench of 2 cells with the learned potential PET-MAD, 64 runs (167 atoms): 2,068 to 5,262 s each on 4 vCPUs (AMD EPYC, Intel Xeon).", "r²SCAN relaxation in VASP, 128 runs (167 atoms): 1,281 to 13,931 s each on 16 vCPUs (AMD EPYC, Intel Xeon).", "HSE06 single point in VASP, 4 runs (167 atoms): 1,666 to 3,541 s each on 16 vCPUs (AMD EPYC, Intel Xeon)."]}